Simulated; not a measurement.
{"formula": "MnAgAuGa", "space_group": "P-4m2", "property": "plasma frequency and Fermi velocity", "method": {"name": "r²SCAN", "program": "The DFT code and BoltzTraP2 26.3.1", "known_error": "In our tests on 28 metals, its plasma frequencies missed the measured ones by 13% in the median and were mostly too high, most of all in the magnets Fe and FeSn, at 1.7 and 2.6 times the measured."}, "notes": ["BoltzTraP2 interpolated the bands from 216 irreducible k-points. The sums over the Fermi surface are at 300 K, without spin–orbit coupling. The plasma frequency is Drude's, unscreened. All electrons are taken to have one mean free path λ, which isn't calculated. Correlations that make electrons heavier are left out.", "These are the figures of the magnetic order that is given, and can change much with that order.", "The remaining notes are on the crystal's structure and ground state.", "r²SCAN can give a metal moments that are too large, or that the real one lacks, and can choose the wrong order."], "caution": "The crystal's structure or ground state is in some doubt; see the notes after the results.", "values": {"plasma_frequency_eV": 4.73, "rms_fermi_velocity_1e5_m_per_s": 7.76, "resistivity_times_mean_free_path_1e-16_ohm_m2": 18.0, "lowest_plasma_frequency_eV": 2.4, "highest_plasma_frequency_eV": 5.54, "resistivity_times_mean_free_path_along_best_axis_1e-16_ohm_m2": 13.5, "resistivity_times_mean_free_path_along_worst_axis_1e-16_ohm_m2": 55.1}, "structure": {"cell": {"a": 4.677, "c": 5.977}, "sites": [["Mn", "2g", 0, 0.5, 0.2465], ["Ag", "1a", 0, 0, 0], ["Ag", "1c", 0.5, 0.5, 0.5], ["Au", "1b", 0.5, 0.5, 0], ["Au", "1d", 0, 0, 0.5], ["Ga", "2g", 0, 0.5, 0.748]], "relaxed_in": "r²SCAN", "starting_structure": "a calculated one from the Alexandria database"}, "ground_state": {"method": "r²SCAN", "program": "dft", "energy_above_hull_meV_per_atom": 81, "magnetic_order": "antiferromagnetic", "kind_of_order_is_decided_in_this_method": false}, "notes_on_the_results": {"notes": ["The plasma frequency is 5.54 eV in the ab plane and 2.40 along c, with a root mean square of 4.73. On their own k-mesh, these sums have 0.23 states per eV and atom at the Fermi level.", "The resistivity times λ is 13.5 × 10⁻¹⁶ Ω m² in the ab plane and 55.1 along c, with a harmonic mean of 18.0.", "The remaining notes are on the crystal's structure and ground state.", "The crystal's structure is within 0.1 Å of space group I-4m2.", "The crystal's relaxation began in space group F-43m with 4 atoms in the primitive cell, and didn't keep that symmetry.", "The magnetic order is undecided, since the lowest states are too close to rank with confidence.", "Against the structure on which the magnetic orders were first compared, the lowest one's relaxation strains the crystal by up to 6.7%."]}, "run_times": {"this_property": ["r²SCAN single point with band energies, 5 runs (16 atoms, 864 k-points, spin-polarised): from 36 s (bands at 40 k-points) to 4.0 min (bands at 320 k-points) on 16 vCPUs, summing to 10 min.", "BoltzTraP2, band interpolation and Boltzmann transport, 3 runs (16 atoms, 16 bands): from 8 s (40 irreducible k-points) to 9 s (216 irreducible k-points) on 4 vCPUs (Intel Xeon), summing to 26 s.", "Together these used 2.8 vCPU-hours."]}}